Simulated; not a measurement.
{"formula": "CaVF7", "space_group": "P2_1/m", "property": "relaxed structure and formation energy", "method": {"name": "r²SCAN", "program": "dft", "known_error": "On oxides and halides in our tests, it missed measured formation enthalpies by 0.07 eV per atom and volumes by 1% on average. Its competing phases and elements may have used any of our builds. Put on one zero, their energies agreed within 0.13 meV per atom in nine of ten, but about one magnetic run in fifty ended in another state."}, "notes": ["The hull is built from a list of measured and predicted phases of these elements, in the same method. Most of those were relaxed by a learned potential and then loosely by DFT, which in a few left the potential's cell as it was.", "In our tests the cohesive energies of 22 transition metals missed by 0.4 eV per atom on average, and a compound carries its elements' errors in proportion.", "A label such as F1 counts that element's sites, in the structure's order.", "The formation energy is relative to fcc Ca, bcc V and F₂ molecules.", "Our list of phases has no other structure of this formula, so none was compared.", "The gap of a halide in r²SCAN is typically 25 to 35% too narrow, by our tests."], "caution": "Some of these results are doubtful; see the notes after them.", "values": {"formation_energy_eV_per_atom": -3.3, "energy_above_hull_meV_per_atom": 83, "cohesive_energy_eV_per_atom": 4.73, "band_gap_eV": 2.85, "gap_is_direct": true, "least_direct_gap_eV": 2.85, "density_g_per_cm3": 3.44, "volume_Å3_per_atom": 12.02, "magnetic_order": "none", "dimensions_of_bonding": 3, "is_polar": false, "nearest_neighbours_Å": {"V–F": 1.73, "Ca–F": 2.31}, "neighbours": {"Ca": "8 F at 2.31 to 2.40 Å", "V": "7 F at 1.73 to 1.99 Å", "F1": "1 V at 1.73 Å", "F2, F3 and F5": "1 V at 1.79 to 1.88 Å and 1 Ca at 2.35 to 2.39 Å", "F4": "1 V at 1.99 Å and 2 Ca at 2.31 and 2.40 Å"}, "shortest_distances_of_other_pairs_Å": {"Ca–V": 3.32, "Ca–Ca": 3.97}, "lowest_mixture_of_other_formulas": [{"formula": "CaV2F12", "space_group": "P-1", "share_of_atoms": 0.833, "formation_energy_eV_per_atom": -3.211, "structure_is_by_analogy": true}, {"formula": "CaF2", "space_group": "Fm-3m", "share_of_atoms": 0.167, "formation_energy_eV_per_atom": -4.245, "structure_is_from": "the Materials Project"}], "energy_above_that_mixture_meV_per_atom": 83}, "structure": {"cell": {"a": 4.928, "b": 6.145, "c": 7.594, "beta": 109.79}, "sites": [["Ca", "2e", 0.0644, 0.25, 0.3538], ["V", "2e", 0.5268, 0.25, 0.7898], ["F", "2e", 0.2932, 0.25, 0.9162], ["F", "2e", 0.5579, 0.25, 0.5497], ["F", "2e", 0.7847, 0.25, 0.0336], ["F", "4f", 0.214, 0.0518, 0.6427], ["F", "4f", 0.2824, 0.5004, 0.2018]], "relaxed_in": "r²SCAN", "before_relaxation": {"source": "a guess, made by putting other elements into a known structure and scaling its cell", "space_group": "P2_1/m", "cell": {"a": 4.699, "b": 6.949, "c": 6.481, "beta": 94.22}, "sites": [["Ca", "2e", 0.0314, 0.25, 0.3159], ["V", "2e", 0.4633, 0.25, 0.7825], ["F", "2e", 0.1615, 0.25, 0.953], ["F", "2e", 0.5841, 0.25, 0.5052], ["F", "2e", 0.6449, 0.25, 0.0535], ["F", "4f", 0.1921, 0.0746, 0.6407], ["F", "4f", 0.3223, 0.5257, 0.2144]]}}, "notes_on_the_results": {"notes": ["DFT reaches this structure both by itself and after a learned potential has taken the relaxation's first steps. No distortion of lower symmetry was looked for, except any that an order of spins or orbitals brings, so the crystal may be unstable against one.", "The crystal's relaxation moved far from the starting structure.", "Through its 8 F, Ca shares a face with 1 V, edges with 2 Ca, and corners with 5 V. Through its 7 F, V shares a face with 1 Ca, and corners with 5 Ca.", "No moments survive from a start with parallel spins.", "The band gap is direct, at Γ."]}, "run_times": {"relaxation_and_ground_state": ["The learned potential PET-OMat, first guess at the structure, which DFT may not use (18 atoms): 16 s on 4 vCPUs (AMD EPYC).", "r²SCAN single point, 2 runs (18 atoms, spin-polarised): 17 s (54 k-points) and 17 s (48 k-points) on 4 vCPUs (AMD EPYC).", "r²SCAN single point (18 atoms, 180 k-points): 9 s on 16 vCPUs (AMD EPYC).", "r²SCAN relaxation, 4 runs (18 atoms): from 7 s (54 k-points, 2 steps) to 17 s (48 k-points, 12 steps) on 16 vCPUs (AMD EPYC), summing to 43 s.", "r²SCAN single point with band energies (18 atoms, 54 k-points, bands at 100 k-points): 7 s on 16 vCPUs (AMD EPYC).", "r²SCAN single point with band energies (18 atoms, 54 k-points, bands at 14 k-points): 12 s on 4 vCPUs (AMD EPYC).", "Together these used 20 vCPU-minutes."]}}